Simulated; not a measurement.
{"formula": "Na2CuAlP2", "space_group": "Ibam", "property": "relaxed structure and formation energy", "method": {"name": "r²SCAN", "program": "dft", "known_error": "On compounds other than oxides and halides in our tests, it missed measured formation enthalpies by 0.06 eV per atom and volumes by 1.6% on average. Its competing phases and elements may have used any of our builds. Put on one zero, their energies agreed within 0.13 meV per atom in nine of ten, but about one magnetic run in fifty ended in another state."}, "notes": ["A learned potential took the relaxation's first steps, and DFT finished it. No distortion of lower symmetry was looked for, except any that an order of spins or orbitals brings, so the crystal may be unstable against one.", "The hull is built from a list of measured and predicted phases of these elements, in the same method. Most of those were relaxed by a learned potential and then loosely by DFT, which in a few left the potential's cell as it was.", "In our tests the cohesive energies of 22 transition metals missed by 0.4 eV per atom on average, and a compound carries its elements' errors in proportion.", "The formation energy is relative to bcc Na, fcc Cu, fcc Al and black P (measured enthalpies usually start from red P or else from white P, which lies higher).", "Our list of phases has no other structure of this formula, so none was compared.", "The gap in r²SCAN is typically 20 to 30% too narrow, by our tests."], "values": {"formation_energy_eV_per_atom": -0.581, "energy_above_hull_meV_per_atom": 0, "cohesive_energy_eV_per_atom": 3.32, "band_gap_eV": 1.59, "gap_is_direct": false, "least_direct_gap_eV": 1.76, "density_g_per_cm3": 3.06, "volume_Å3_per_atom": 17.95, "magnetic_order": "none", "dimensions_of_bonding": 3, "is_polar": false, "nearest_neighbours_Å": {"Al–P": 2.4, "Cu–P": 2.48, "Na–P": 2.88}, "neighbours": {"Na": "5 P at 2.88 to 3.06 Å and 2 Cu at 3.09 Å", "Cu": "4 P at 2.48 Å, 2 Al at 2.74 Å, 2 Cu at 2.88 Å and 4 Na at 3.09 Å [CuP₄ tetrahedron]", "Al": "4 P at 2.40 Å, 2 Cu at 2.74 Å and 2 Al at 2.88 Å [AlP₄ tetrahedron, angles 106 to 114°]", "P": "2 Al at 2.40 Å, 2 Cu at 2.48 Å and 5 Na at 2.88 to 3.06 Å"}, "shortest_distances_of_other_pairs_Å": {"Na–Al": 3.19, "Na–Na": 3.37}, "lowest_mixture_of_other_formulas": [{"formula": "Na3Cu3P2", "space_group": "R-3m", "share_of_atoms": 0.444, "formation_energy_eV_per_atom": -0.407, "structure_is_by_analogy": true}, {"formula": "Na3AlP2", "space_group": "Ibam", "share_of_atoms": 0.333, "formation_energy_eV_per_atom": -0.655, "structure_is_from": "the Materials Project"}, {"formula": "AlP", "space_group": "F-43m", "share_of_atoms": 0.222, "formation_energy_eV_per_atom": -0.746, "structure_is_from": "the Materials Project"}], "energy_above_that_mixture_meV_per_atom": -16}, "structure": {"cell": {"a": 5.48, "b": 13.667, "c": 5.753}, "sites": [["Na", "8j", 0.2295, 0.1781, 0], ["Cu", "4a", 0, 0, 0.25], ["Al", "4b", 0.5, 0, 0.25], ["P", "8j", 0.2373, 0.3968, 0]], "relaxed_in": "r²SCAN", "before_relaxation": {"source": "a calculated one from the Alexandria database", "space_group": "Ibam", "cell": {"a": 5.505, "b": 13.77, "c": 5.797}, "sites": [["Na", "8j", 0.2296, 0.1784, 0], ["Cu", "4a", 0, 0, 0.25], ["Al", "4b", 0.5, 0, 0.25], ["P", "8j", 0.2365, 0.3965, 0]]}}, "notes_on_the_results": {"notes": ["Through its 5 P, Na shares edges with 8 Na, 2 Cu and 2 Al, and corners with 4 Na (Na–P–Na 139 to 140°), 6 Cu and 6 Al. Through its 4 P, Cu shares edges with 4 Na, 2 Cu and 2 Al, and corners with 12 Na and 4 Al. Through its 4 P, Al shares edges with 4 Na, 2 Cu and 2 Al, and corners with 12 Na and 4 Cu.", "The relaxed crystal is itself among the listed phases, one from Alexandria.", "No moments survive from a start with parallel spins.", "The band gap is indirect, from Γ to a point near k = (0, 1, 0.2). The least direct gap lies at a point near k = (0, 0.17, 0). Here k is in the reciprocal axes of the conventional cell."]}, "run_times": {"relaxation_and_ground_state": ["The learned potential PET-MAD, first guess at the structure, which DFT may not use (12 atoms): 13 s on 4 vCPUs (Intel Xeon).", "r²SCAN single point, 2 runs (12 atoms): 11 s (48 k-points, spin-polarised) and 12 s (200 k-points) on 4 vCPUs (AMD EPYC).", "r²SCAN relaxation (12 atoms, 48 k-points, 4 steps): 12 s on 4 vCPUs (AMD EPYC).", "r²SCAN single point with band energies, 4 runs (12 atoms, 48 k-points): from 7 s (bands at 7 k-points) to 15 s (bands at 79 k-points) on 4 vCPUs (AMD EPYC), summing to 41 s.", "Together these used 5.9 vCPU-minutes."]}}